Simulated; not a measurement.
{"formula": "Sc5Mg2Co2Pd", "space_group": "P4/mbm", "property": "plasma frequency and Fermi velocity", "method": {"name": "r²SCAN", "program": "The DFT code and BoltzTraP2 26.3.1", "known_error": "In our tests on 28 metals, its plasma frequencies missed the measured ones by 13% in the median and were mostly too high, most of all in the magnets Fe and FeSn, at 1.7 and 2.6 times the measured."}, "notes": ["BoltzTraP2 interpolated the bands from 4455 irreducible k-points. The sums over the Fermi surface are at 300 K, without spin–orbit coupling. The plasma frequency is Drude's, unscreened. All electrons are taken to have one mean free path λ, which isn't calculated. Correlations that make electrons heavier are left out.", "These are the figures of the magnetic order that is given, and can change much with that order.", "The remaining notes are on the crystal's structure and ground state.", "r²SCAN puts the magnetic metals Cr, Fe and Co too low in energy beside many of their compounds, so one that has been made can seem unstable, most of all where that element is among its competing phases.", "r²SCAN can give a metal moments that are too large, or that the real one lacks, and can choose the wrong order."], "values": {"plasma_frequency_eV": 2.25, "rms_fermi_velocity_1e5_m_per_s": 2.39, "resistivity_times_mean_free_path_1e-16_ohm_m2": 25.9, "lowest_plasma_frequency_eV": 1.99, "highest_plasma_frequency_eV": 2.69, "resistivity_times_mean_free_path_along_best_axis_1e-16_ohm_m2": 20.6, "resistivity_times_mean_free_path_along_worst_axis_1e-16_ohm_m2": 29.6}, "structure": {"cell": {"a": 10.954, "c": 3.256}, "sites": [["Sc", "2c", 0, 0.5, 0.5], ["Sc", "8j", 0.0698, 0.2034, 0.5], ["Mg", "4g", 0.1761, 0.6761, 0], ["Co", "4g", 0.3682, 0.8682, 0], ["Pd", "2a", 0, 0, 0]], "relaxed_in": "r²SCAN", "starting_structure": "a calculated one from the Alexandria database"}, "ground_state": {"method": "r²SCAN", "program": "dft", "energy_above_hull_meV_per_atom": 92, "magnetic_order": "antiferromagnetic"}, "notes_on_the_results": {"notes": ["The plasma frequency is 1.99 eV in the ab plane and 2.69 along c, with a root mean square of 2.25. On their own k-mesh, these sums have 0.66 states per eV and atom at the Fermi level.", "The resistivity times λ is 29.6 × 10⁻¹⁶ Ω m² in the ab plane and 20.6 along c, with a harmonic mean of 25.9."]}, "run_times": {"this_property": ["r²SCAN single point with band energies, 27 runs (20 atoms, 256 k-points, spin-polarised): from 52 s (bands at 108 k-points) to 5.4 min (bands at 320 k-points) on 16 vCPUs, summing to 66 min.", "BoltzTraP2, band interpolation and Boltzmann transport, 5 runs (20 atoms, 24 bands): from 4 s (44 irreducible k-points) to 26 s (1,658 irreducible k-points) on 4 vCPUs (AMD EPYC), summing to 52 s.", "BoltzTraP2, band interpolation and Boltzmann transport (20 atoms, 24 bands, 4,455 irreducible k-points): 74 s on 32 vCPUs (Intel Xeon).", "Together these used 18 vCPU-hours."]}}